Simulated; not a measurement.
{"formula": "LaCoSeO6", "space_group": "P312", "property": "infrared spectrum", "method": {"name": "r²SCAN+U (U = 2.3 eV on Co), from the harmonic vibrations at Γ and the Born charges", "program": "dft", "known_error": "In our tests of r²SCAN on 200 measured infrared and Raman lines of 41 crystals, half of the frequencies were within 1.6% and nine in ten within 7%, soft ones worst, but no intensity was compared with a measurement."}, "notes": ["By symmetry, the optical modes are 3A1, seen in Raman spectra alone; 5A2, seen in infrared spectra alone; and 8E, seen in both Raman and infrared spectra.", "Only a few kinds of bond are examined in naming a mode's motion, so it may also stretch others.", "The lines are at their harmonic, transverse frequencies. Stability away from Γ wasn't calculated. Intensities are areas, averaged over directions and for a mole of the formula as it's written. A relative one has the largest as 100, and is null where symmetry forbids the line. Brackets give the direction of the field that is absorbed. Only the main shares of the kinetic energy are given.", "The remaining notes are on the crystal's structure and ground state.", "In a compound of low-spin Fe, Co or Ni without moments, the gap in r²SCAN+U can be too wide as well as too narrow."], "values": {"infrared_active_lines": 13, "strongest_line_cm-1": 502, "its_intensity_km_per_mol": 3096, "total_intensity_km_per_mol": 6280, "highest_polar_longitudinal_frequency_cm-1": 743, "lines": [{"frequency_cm-1": 120, "symmetry": "E (⊥ c)", "relative_intensity": 12, "raman_active": true, "kinetic_energy": "La 62%, O 19%"}, {"frequency_cm-1": 148, "symmetry": "A2 (∥ c)", "relative_intensity": 10, "raman_active": false, "kinetic_energy": "La 51%, O 37%"}, {"frequency_cm-1": 262, "symmetry": "E (⊥ c)", "relative_intensity": 1, "raman_active": true, "kinetic_energy": "O 98%"}, {"frequency_cm-1": 266, "symmetry": "A2 (∥ c)", "relative_intensity": 5, "raman_active": false, "kinetic_energy": "Co 41%, O 41%, Se 16%"}, {"frequency_cm-1": 318, "symmetry": "A2 (∥ c)", "relative_intensity": 2, "raman_active": false, "kinetic_energy": "O 43%, Se 41%"}, {"frequency_cm-1": 376, "symmetry": "E (⊥ c)", "relative_intensity": 7, "raman_active": true, "kinetic_energy": "O 84%"}, {"frequency_cm-1": 379, "symmetry": "A1", "relative_intensity": null, "raman_active": true, "kinetic_energy": "O 100%"}, {"frequency_cm-1": 416, "symmetry": "E (⊥ c)", "relative_intensity": 11, "raman_active": true, "kinetic_energy": "Se 53%, Co 38%"}, {"frequency_cm-1": 502, "symmetry": "E (⊥ c)", "relative_intensity": 100, "raman_active": true, "kinetic_energy": "O 71%, Co 21%", "motion": "stretches Co–O"}, {"frequency_cm-1": 535, "symmetry": "E (⊥ c)", "relative_intensity": 2, "raman_active": true, "kinetic_energy": "O 98%", "motion": "stretches Se–O"}, {"frequency_cm-1": 575, "symmetry": "E (⊥ c)", "relative_intensity": 8, "raman_active": true, "kinetic_energy": "O 97%"}, {"frequency_cm-1": 576, "symmetry": "A2 (∥ c)", "relative_intensity": 17, "raman_active": false, "kinetic_energy": "O 89%", "motion": "stretches Se–O"}, {"frequency_cm-1": 618, "symmetry": "A1", "relative_intensity": null, "raman_active": true, "kinetic_energy": "O 100%", "motion": "stretches Co–O"}, {"frequency_cm-1": 627, "symmetry": "A2 (∥ c)", "relative_intensity": 27, "raman_active": false, "kinetic_energy": "O 63%, Co 28%", "motion": "stretches Co–O"}, {"frequency_cm-1": 697, "symmetry": "E (⊥ c)", "relative_intensity": 1, "raman_active": true, "kinetic_energy": "O 99%", "motion": "stretches Se–O"}, {"frequency_cm-1": 738, "symmetry": "A1", "relative_intensity": null, "raman_active": true, "kinetic_energy": "O 100%"}]}, "structure": {"cell": {"a": 4.898, "c": 5.225}, "sites": [["La", "1a", 0, 0, 0], ["Co", "1d", "1/3", "2/3", 0.5], ["Se", "1f", "2/3", "1/3", 0.5], ["O", "6l", 0.383, 0.0144, 0.6968]], "relaxed_in": "r²SCAN+U (U = 2.3 eV on Co)", "starting_structure": "a guess, made by putting other elements into another crystal's structure, and relaxing or resizing it with learned potentials"}, "ground_state": {"method": "r²SCAN+U", "program": "dft", "energy_above_hull_meV_per_atom": 38, "magnetic_order": "none"}, "notes_on_the_results": {"notes": ["The Born charges, as means over directions and each element's atoms, are 4.67 for La, 2.07 for Co, 4.92 for Se and −1.94 for O. A line's dipole needn't follow from the mean Born charges, since their principal values run from 1.37 to 2.42 for Co, from 3.66 to 5.55 for Se and from −2.60 to −1.01 for O."]}, "run_times": {"this_property": ["r²SCAN+U DFPT Γ-point phonons, permittivity and Born charges with their ground state (9 atoms, 150 k-points, further k-points of its own for the field's response): 19 s on 16 vCPUs (AMD EPYC)."]}}